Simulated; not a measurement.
{"material": "La2Sn5", "space_group": "Cmmm (65)", "method": "Plane-wave PAW DFT in our DFT code, on a perfect, fully ordered crystal, which may really be disordered, or stable only at another pressure or temperature. The main method, r²SCAN, relaxed it at 0 K within its space group, and searched its primitive cell for a lower electronic or magnetic state. Its Fermi surface is in r²SCAN, PBEsol, LAK (the meta-GGA of Lebeda, Aschebrock and Kümmel), HSE06 and r²SCAN with spin–orbit coupling, all from that structure and any moments, with no further search. Spin–orbit coupling is left out unless it's named. The interpolated bands were cut into sheets at a row of energies, for a thermal mean at 295 K, and Chambers's formula was summed over the electrons' semiclassical orbits on them, without magnetic breakdown. Except in any section on phonons, the scattering isn't calculated. Every state is assumed to have either the same mean free path λ or the same relaxation time, whose size then cancels from the weak-field Hall coefficient. In r²SCAN, PBEsol, LAK, HSE06 and r²SCAN with spin–orbit coupling the sheets are the program's coarser ones, since the run with the usual ones failed. The Hall tensors for assumed scattering in r²SCAN, PBEsol, LAK, HSE06 and r²SCAN with spin–orbit coupling, at 295 K, and any bands' parts of them, come instead from further runs, in which our own code summed the weak-field limit of Chambers's formula over the sheets' triangles, with no orbits. Those sheets were cut at the usual accuracy, though in LAK, HSE06 and r²SCAN with spin–orbit coupling without the program's optional refinement.", "definitions": "The Hall tensor R is that of E = (R B) × J, and is negative for electrons. Its mean is a third of its trace. The Hall density is 1/|eR|, from that mean, and counts the carriers only for a single round pocket. ρλ is the resistivity times an equal path, and its mean is that of the mean conductivity. The Hall mobility is the size of the mean R over the mean resistivity, so in an anisotropic metal it mixes directions. It's left out where the anisotropy is extreme, or puts it above the mobility for every choice of axes. The ballistic conductance is per area of the named plane. x lies along a, y in the plane of a and b, and z at right angles to both.", "tests": "Our tests, as shares of a Hall tensor's largest component (or of 0.5e-10 m³/C, if that is more), for assumed scattering: in the main method, finer meshes and sheets moved about 4,000 metals' tensors at 0 K by a median 0.3%, about one in 100 by over 10%, and the worst by 56%. Our own sum over the triangles stands in for the orbits where the usual sheets failed, where ρλ differs over tenfold between directions, or where the tensors at 0 and 295 K lie very far apart. In PBEsol, VASP with BoltzTraP2 repeated 131 cells of up to 8 atoms within a median 2.5% for equal paths and 5% for equal times, though a tenth were over about 20% off, and the worst 73%. The finer settings moved the mean transverse magnetoresistance at 100 T nm by a median 0.3% of itself and up to 20%, where it's over 0.001%. HSE06's k-mesh is twice as coarse as the others', and neither it nor the phonons' meshes were tested.", "lab_check": "Our Hall coefficients missed their lab check, which was fixed beforehand for equal paths. In 15 nonmagnetic compounds at room temperature, two of them silicides and none an aluminide, the main method's differed from the measured ones by a median 59%, with one sign wrong, and 5 of 14 elements' signs were wrong too. For equal times the compounds' differed by 57%, with no sign wrong. With the phonons' own scattering they differed by 39%, with no sign wrong, in the 14 that gave a value. Most of the measurements are of films or were read off figures, and three doubtful ones were left out. Other studies of three of our worst misses, which we looked for only afterwards, differ from those used by up to tenfold and lie nearer to ours, so these figures may overstate our errors up to twofold.", "series": ["The La–Sn system: Hall coefficients"], "doubts": ["Some of these results are doubtful; see the notes after them."], "with_the_phonons'_scattering": "Its phonons weren't calculated, so its stability is unchecked too.", "Hall_coefficient_at_295_K_for_assumed_scattering_1e-10_m3_C": {"r²SCAN": {"equal_mean_free_paths": {"field along a": 4.66, "field along b": -2.77, "field along c": 12.4, "mean": 4.76}, "equal_relaxation_times": {"field along a": -0.167, "field along b": -1.66, "field along c": 6.83, "mean": 1.67}}, "PBEsol": {"equal_mean_free_paths": {"field along a": 1.8, "field along b": -2.6, "field along c": 9.41, "mean": 2.87}, "equal_relaxation_times": {"field along a": -1.61, "field along b": -1.48, "field along c": 4.21, "mean": 0.371}}, "LAK": {"equal_mean_free_paths": {"field along a": 3.37, "field along b": -3.34, "field along c": 13.2, "mean": 4.42}, "equal_relaxation_times": {"field along a": 0.229, "field along b": -1.83, "field along c": 10.2, "mean": 2.85}}, "HSE06": {"equal_mean_free_paths": {"field along a": 5.3, "field along b": -2.81, "field along c": 11.0, "mean": 4.51}, "equal_relaxation_times": {"field along a": -0.536, "field along b": -1.37, "field along c": 5.34, "mean": 1.15}}, "r²SCAN with spin–orbit coupling": {"equal_mean_free_paths": {"field along a": 3.02, "field along b": 0.287, "field along c": 15.2, "mean": 6.17}, "equal_relaxation_times": {"field along a": -3.51, "field along b": -0.277, "field along c": 7.11, "mean": 1.11}}}, "its_mean_for_equal_paths": {"sign": "All 5 methods with a value have it positive, though they share that assumption.", "range_across_methods_1e-10_m3_C": 3.3, "as_percent_of_their_mean_size": 73.0}, "from_that_mean": {"r²SCAN": {"sign": "as of holes", "Hall_density_1e22_per_cm3": 1.31, "Hall_density_per_atom": 0.374, "Hall_mobility_for_each_nm_of_path_cm2_V_s": 1.77}, "PBEsol": {"sign": "as of holes", "Hall_density_1e22_per_cm3": 2.17, "Hall_density_per_atom": 0.62, "Hall_mobility_for_each_nm_of_path_cm2_V_s": 1.11}, "LAK": {"sign": "as of holes", "Hall_density_1e22_per_cm3": 1.41, "Hall_density_per_atom": 0.403, "Hall_mobility_for_each_nm_of_path_cm2_V_s": 1.65}, "HSE06": {"sign": "as of holes", "Hall_density_1e22_per_cm3": 1.38, "Hall_density_per_atom": 0.395, "Hall_mobility_for_each_nm_of_path_cm2_V_s": 1.69}, "r²SCAN with spin–orbit coupling": {"sign": "as of holes", "Hall_density_1e22_per_cm3": 1.01, "Hall_density_per_atom": 0.289, "Hall_mobility_for_each_nm_of_path_cm2_V_s": 2.01}}, "by_band_in_r²SCAN_for_equal_paths": {"about": "The bands near the Fermi level, upwards in energy, but for those with next to no part. Two that a screw axis sticks together on a face of the zone count as one.", "bands": [{"percent_of_the_conductivity": 0.1, "part_of_the_mean_Hall_coefficient_1e-10_m3_C": 0.055}, {"percent_of_the_conductivity": 7.0, "part_of_the_mean_Hall_coefficient_1e-10_m3_C": 4.79}, {"percent_of_the_conductivity": 46.6, "part_of_the_mean_Hall_coefficient_1e-10_m3_C": 19.0}, {"percent_of_the_conductivity": 44.6, "part_of_the_mean_Hall_coefficient_1e-10_m3_C": -16.9}, {"percent_of_the_conductivity": 1.6, "part_of_the_mean_Hall_coefficient_1e-10_m3_C": -2.11}, {"percent_of_the_conductivity": 0.0, "part_of_the_mean_Hall_coefficient_1e-10_m3_C": -0.04}]}, "magnetoresistance": {"about": "The rise of the resistivity in a field, in % and to no finer than 0.001, for equal paths. It depends only on the field times the path. A mean is over fields and currents along x, y and z. These values have no lab check.", "transverse_mean": {"r²SCAN": {"100 T nm": 11.0, "1000 T nm": 180.0}, "PBEsol": {"100 T nm": 12.0, "1000 T nm": 190.0}, "LAK": {"100 T nm": 11.0, "1000 T nm": 190.0}, "HSE06": {"100 T nm": 11.0, "1000 T nm": 190.0}, "r²SCAN with spin–orbit coupling": {"100 T nm": 9.9, "1000 T nm": 170.0}}, "longitudinal_mean": {"r²SCAN": {"100 T nm": 5.6, "1000 T nm": 50.0}, "PBEsol": {"100 T nm": 5.7, "1000 T nm": 51.0}, "LAK": {"100 T nm": 5.7, "1000 T nm": 51.0}, "HSE06": {"100 T nm": 5.8, "1000 T nm": 50.0}, "r²SCAN with spin–orbit coupling": {"100 T nm": 4.7, "1000 T nm": 44.0}}, "in_r²SCAN_at_100_T_nm": {"field along x": {"current along x": 5.8, "current along y": 13.0, "current along z": 11.0}, "field along y": {"current along x": 9.4, "current along y": 5.2, "current along z": 9.7}, "field along z": {"current along x": 11.0, "current along y": 13.0, "current along z": 5.8}}}, "Fermi_surface": {"r²SCAN": {"rho_lambda_1e-16_ohm_m2": {"along a": 21.5, "along b": 43.0, "along c": 23.9, "mean": 26.9}, "mean_speed_1e5_m_s": 6.41, "ballistic_conductance_1e15_S_m2": {"(001)": 0.303, "(100)": 0.326, "(010)": 0.195, "(110)": 0.325, "(101)": 0.302, "(011)": 0.302, "(111)": 0.302}}, "PBEsol": {"rho_lambda_1e-16_ohm_m2": {"along a": 21.1, "along b": 40.6, "along c": 23.0, "mean": 26.0}, "mean_speed_1e5_m_s": 5.74, "ballistic_conductance_1e15_S_m2": {"(001)": 0.311, "(100)": 0.332, "(010)": 0.206, "(110)": 0.331, "(101)": 0.314, "(011)": 0.31, "(111)": 0.314}}, "LAK": {"rho_lambda_1e-16_ohm_m2": {"along a": 21.5, "along b": 43.4, "along c": 23.4, "mean": 26.7}, "mean_speed_1e5_m_s": 6.76, "ballistic_conductance_1e15_S_m2": {"(001)": 0.308, "(100)": 0.327, "(010)": 0.195, "(110)": 0.326, "(101)": 0.304, "(011)": 0.307, "(111)": 0.304}}, "HSE06": {"rho_lambda_1e-16_ohm_m2": {"along a": 21.1, "along b": 43.0, "along c": 23.9, "mean": 26.7}, "mean_speed_1e5_m_s": 7.26, "ballistic_conductance_1e15_S_m2": {"(001)": 0.303, "(100)": 0.332, "(010)": 0.196, "(110)": 0.33, "(101)": 0.305, "(011)": 0.302, "(111)": 0.305}}, "r²SCAN with spin–orbit coupling": {"rho_lambda_1e-16_ohm_m2": {"along a": 24.5, "along b": 50.0, "along c": 27.2, "mean": 30.7}, "mean_speed_1e5_m_s": 5.61, "ballistic_conductance_1e15_S_m2": {"(001)": 0.265, "(100)": 0.285, "(010)": 0.171, "(110)": 0.284, "(101)": 0.265, "(011)": 0.265, "(111)": 0.265}}}, "at_0_K": {"Hall_coefficient_1e-10_m3_C": {"r²SCAN": {"equal_mean_free_paths": {"field along a": 5.59, "field along b": -3.73, "field along c": 15.0, "mean": 5.61}, "equal_relaxation_times": {"field along a": -0.388, "field along b": -2.0, "field along c": 7.3, "mean": 1.64}}}, "largest_change_of_a_component_with_finer_meshes_and_sheets_in_r²SCAN": {"equal_mean_free_paths": {"1e-10_m3_C": 0.45, "percent_of_the_largest_component": 3.0}, "equal_relaxation_times": {"1e-10_m3_C": 0.095, "percent_of_the_largest_component": 1.3}}}, "copper_calculated_likewise": {"Hall_coefficient_at_295_K_1e-10_m3_C": {"with_the_phonons'_scattering": {"r²SCAN": -0.399, "PBEsol": -0.389, "RPBE": -0.477}, "equal_mean_free_paths": {"r²SCAN": -0.357, "PBEsol": -0.358, "LAK": -0.35, "HSE06": -0.375}, "equal_relaxation_times": {"r²SCAN": -0.452, "PBEsol": -0.453, "LAK": -0.444, "HSE06": -0.472}}, "transverse_magnetoresistance_at_100_T_nm_percent": {"r²SCAN": 0.027, "PBEsol": 0.027, "LAK": 0.027, "HSE06": 0.028}}, "structure_in_r²SCAN": {"conventional_cell": {"lengths_A": [4.6405, 36.4949, 4.7167], "angles_deg": [90.0, 90.0, 90.0]}, "primitive_vectors_A": [[2.3202, -18.2475, 0.0], [2.3202, 18.2475, 0.0], [0.0, 0.0, 4.7167]], "fractional_sites": [["La", 0.7015, 0.2985, 0.0], ["La", 0.2985, 0.7015, 0.0], ["La", 0.5673, 0.4327, 0.0], ["La", 0.4327, 0.5673, 0.0], ["Sn", 0.0, 0.0, 0.0], ["Sn", 0.5, 0.5, 0.5], ["Sn", 0.8643, 0.1357, 0.0], ["Sn", 0.1357, 0.8643, 0.0], ["Sn", 0.9273, 0.0727, 0.5], ["Sn", 0.0727, 0.9273, 0.5], ["Sn", 0.7765, 0.2235, 0.5], ["Sn", 0.2235, 0.7765, 0.5], ["Sn", 0.6361, 0.3639, 0.5], ["Sn", 0.3639, 0.6361, 0.5]]}, "notes_on_the_results": {"doubts": ["For a field along at least one axis, the Hall coefficient's sign depends on the scattering.", "In r²SCAN its bands' parts of the mean Hall coefficient for equal paths nearly cancel, so unequal scattering could change even its sign.", "In r²SCAN its ρλ differs 2-fold between directions, so a polycrystal's Hall coefficient can lie far from this mean."]}, "run_times": ["r²SCAN relaxation of the crystal, with a search for lower electronic states, in our DFT code (14 atoms): 1,134 s on 32 vCPUs (Intel Xeon).", "r²SCAN Fermi sheets at 295 K, with their orbits in a magnetic field, in our DFT code, in which at least one calculation stopped for want of memory, 2 runs: 258 to 791 s each on 16 vCPUs (AMD EPYC, Intel Xeon).", "r²SCAN Fermi sheets at 295 K, with their orbits in a magnetic field, in our DFT code (14 atoms): 274 s on 32 vCPUs (AMD EPYC).", "r²SCAN Fermi sheets at 0 K, with their orbits in a magnetic field, in our DFT code, 2 runs (14 atoms): 325 to 574 s each on 16 vCPUs (AMD EPYC 9755, Intel Xeon).", "PBEsol Fermi sheets at 295 K, with their orbits in a magnetic field, in our DFT code, in which at least one calculation stopped for want of memory, 2 runs: 317 to 359 s each on 16 vCPUs (AMD EPYC, AMD EPYC 9755).", "PBEsol Fermi sheets at 295 K, with their orbits in a magnetic field, in our DFT code (14 atoms): 183 s on 32 vCPUs (AMD EPYC).", "LAK Fermi sheets at 295 K, with their orbits in a magnetic field, in our DFT code, in which at least one calculation stopped for want of memory, 2 runs: 537 to 721 s each on 16 vCPUs (Intel Xeon).", "LAK Fermi sheets at 295 K, with their orbits in a magnetic field, in our DFT code (14 atoms): 235 s on 32 vCPUs (Intel Xeon).", "HSE06 Fermi sheets at 295 K, with their orbits in a magnetic field, in our DFT code, in which at least one calculation stopped for want of memory: 647 s on 16 vCPUs (AMD EPYC).", "HSE06 Fermi sheets at 295 K, with their orbits in a magnetic field, in our DFT code (14 atoms): 335 s on 16 vCPUs (AMD EPYC).", "r²SCAN with spin–orbit coupling Fermi sheets at 295 K, with their orbits in a magnetic field, in our DFT code, in which at least one calculation stopped for want of memory, 2 runs: 210 to 349 s each on 16 vCPUs (AMD EPYC, Intel Xeon).", "r²SCAN with spin–orbit coupling Fermi sheets at 295 K, with their orbits in a magnetic field, in our DFT code (14 atoms): 531 s on 32 vCPUs (Intel Xeon).", "r²SCAN Fermi sheets at 295 K, for the sum over their triangles, in our DFT code, in which at least one calculation stopped for want of memory: 421 s on 16 vCPUs (Intel Xeon).", "r²SCAN Fermi sheets at 295 K, for the sum over their triangles, in our DFT code, in which at least one calculation stopped for want of memory: 146 s on 32 vCPUs (AMD EPYC).", "r²SCAN Fermi sheets at 295 K, for the sum over their triangles, in our DFT code (14 atoms): 1,924 s on 32 vCPUs (AMD EPYC).", "PBEsol Fermi sheets at 295 K, for the sum over their triangles, in our DFT code, in which at least one calculation stopped for want of memory, 2 runs: 236 to 594 s each on 16 vCPUs (AMD EPYC).", "PBEsol Fermi sheets at 295 K, for the sum over their triangles, in our DFT code, in which at least one calculation stopped for want of memory, 2 runs: 158 to 193 s each on 32 vCPUs (AMD EPYC, Intel Xeon).", "PBEsol Fermi sheets at 295 K, for the sum over their triangles, in our DFT code, 2 runs (14 atoms): 329 to 3,262 s each on 32 vCPUs (AMD EPYC, Intel Xeon).", "LAK Fermi sheets at 295 K, for the sum over their triangles, in our DFT code, in which at least one calculation stopped for want of memory: 787 s on 16 vCPUs (Intel Xeon).", "LAK Fermi sheets at 295 K, for the sum over their triangles, in our DFT code, in which at least one calculation stopped for want of memory: 142 s on 32 vCPUs (AMD EPYC).", "LAK Fermi sheets at 295 K, for the sum over their triangles, in our DFT code (14 atoms): 168 s on 32 vCPUs (AMD EPYC).", "HSE06 Fermi sheets at 295 K, for the sum over their triangles, in our DFT code, in which at least one calculation stopped for want of memory: 741 s on 16 vCPUs (Intel Xeon).", "HSE06 Fermi sheets at 295 K, for the sum over their triangles, in our DFT code (14 atoms): 424 s on 32 vCPUs (AMD EPYC).", "r²SCAN with spin–orbit coupling Fermi sheets at 295 K, for the sum over their triangles, in our DFT code, in which at least one calculation stopped for want of memory: 401 s on 16 vCPUs (Intel Xeon).", "r²SCAN with spin–orbit coupling Fermi sheets at 295 K, for the sum over their triangles, in our DFT code, in which at least one calculation stopped for want of memory: 452 s on 32 vCPUs (AMD EPYC).", "r²SCAN with spin–orbit coupling Fermi sheets at 295 K, for the sum over their triangles, in our DFT code (14 atoms): 384 s on 32 vCPUs (AMD EPYC)."]}